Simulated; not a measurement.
{"formula": "C12H11Br2HgN3O2", "space_group": "P-1", "property": "refractive index and optical absorption", "method": {"name": "r²SCAN+rVV10 by independent particles, moved to HSE06's gap, without excitons, local fields, phonons or spin–orbit coupling", "program": "dft", "known_error": "In our tests on three crystals of molecules or rare-gas atoms the refractive index was 6 to 9% too high, partly because their relaxed cells are denser than the measured ones."}, "notes": ["Local fields, which are strong in a molecule or a molecular ion, would lower the index most along its bonds, and can halve the birefringence, though they hardly changed a carbonate's. If p, d or f levels of Hg form a band edge, spin–orbit coupling mixes them, which can brighten a weak or forbidden transition, though not one that parity forbids, and can shrink the spread between polarisations.", "The onsets rest on HSE06's gap, which is too narrow in such crystals, and leave out excitons, which lower a real edge and so take back much of that error, or reverse it. In our two tests, that gap lay 0.3 and 0.4 eV above the measured edge of absorption.", "Coordinates of k are in the reciprocal axes of the conventional cell."], "caution": "The crystal's structure or ground state is in some doubt; see the notes after the results.", "structure": {"cell": {"a": 7.807, "b": 8.124, "c": 12.976, "alpha": 97.08, "beta": 96.88, "gamma": 117.06}, "sites": [["Hg", "2i", 0.2426, 0.4981, 0.4841], ["C", "2i", 0.0069, 0.0791, 0.3275], ["C", "2i", 0.0257, 0.0682, 0.7528], ["C", "2i", 0.1118, 0.4971, 0.8769], ["C", "2i", 0.1724, 0.1419, 0.1582], ["C", "2i", 0.2016, 0.2909, 0.2362], ["C", "2i", 0.2781, 0.8224, 0.8675], ["C", "2i", 0.2744, 0.1841, 0.0665], ["C", "2i", 0.3342, 0.0094, 0.9168], ["C", "2i", 0.3457, 0.788, 0.7773], ["C", "2i", 0.4609, 0.16, 0.8758], ["C", "2i", 0.4707, 0.9395, 0.7362], ["C", "2i", 0.4711, 0.8767, 0.2143], ["O", "2i", 0.1568, 0.6875, 0.9151], ["O", "2i", 0.3636, 0.3459, 0.0526], ["N", "2i", 0.0604, 0.9625, 0.1642], ["N", "2i", 0.1218, 0.2578, 0.3216], ["N", "2i", 0.2564, 0.0269, 0.006], ["H", "2i", 0.0176, 0.4136, 0.9264], ["H", "2i", 0.0592, 0.9468, 0.6034], ["H", "2i", 0.0333, 0.449, 0.7943], ["H", "2i", 0.1214, 0.2127, 0.7479], ["H", "2i", 0.1766, 0.9052, 0.0304], ["H", "2i", 0.2462, 0.4843, 0.8853], ["H", "2i", 0.294, 0.4355, 0.2301], ["H", "2i", 0.3034, 0.6446, 0.7398], ["H", "2i", 0.3709, 0.7603, 0.2459], ["H", "2i", 0.4766, 0.0866, 0.3345], ["H", "2i", 0.5046, 0.3031, 0.9142], ["Br", "2i", 0.1595, 0.7485, 0.4434], ["Br", "2i", 0.3706, 0.3274, 0.5936]], "relaxed_in": "r²SCAN+rVV10", "starting_structure": "a measured one from the Crystallography Open Database"}, "values": {"refractive_index_at_long_wavelengths": 1.89, "electronic_permittivity": 3.56, "refractive_index_at_589_nm": 1.98, "refractive_index_at_589_nm_by_polarisation": {"at 37° from a": 1.73, "at 21° from b": 2.05, "at 31° from c": 2.12}, "birefringence_at_long_wavelengths": 0.315, "birefringence_at_589_nm": 0.392, "abbe_number": 9.9, "onset_of_direct_absorption_at_1_per_μm_eV": 2.79, "onset_above_band_gap_eV": 0.06, "onset_of_direct_absorption_at_10_per_μm_eV": 2.91, "direct_absorption_at_589_nm_per_μm": 0, "efficiency_of_an_ideal_solar_cell_0.5_μm_thick_by_direct_absorption_percent": 6.2}, "ground_state": {"method": "r²SCAN+rVV10", "program": "dft", "energy_above_hull_meV_per_atom": 263, "magnetic_order": "none"}, "notes_on_the_results": {"notes": ["Every transition is moved up by 0.78 eV, which makes the least direct gap 2.77 eV, as in HSE06. The band gap in HSE06 is 2.73 eV, and without phonons nothing is absorbed between the two.", "The transition across r²SCAN+rVV10's least direct gap, at the zone-boundary point k = (0, 0.5, −0.5), is forbidden or nearly so: its Kane energy 2|p|²/m is under 0.01 eV. The first transition at that point whose mean Kane energy is 1 eV or more lies 2.09 eV higher.", "Some polarisation reaches 1 per μm at 2.77 eV, and at 3.64 eV all of them do, a spread of 0.88 eV. The first polarisation lies at 27° from b and the last at 41° from b, 53° apart. In between, the strongest absorption falls back to 1.0 per μm, at 3.10 eV.", "Up to 10 eV, the mean ε₂, smoothed by 0.1 eV, has 7 peaks, of which the lowest in energy and the most prominent are 0.83 at 2.9 eV, 2.5 at 3.8 eV, 3.7 at 5.5 eV and 4.0 at 6.3 eV.", "Sunlight (AM1.5G) offers 3.7 mA/cm² above the band gap of 2.73 eV, of which a film 500 nm thick on a mirror, with no reflection at its front, absorbs 2.8. With only the radiative loss of a perfect absorber with that gap, a film's efficiency would be 6.2%.", "The remaining notes are on the crystal's structure and ground state.", "Its volume ends 7% smaller than in the measured structure from which it began. The calculation leaves out thermal and zero-point expansion.", "In our tests on crystals of molecules, so narrow a gap in r²SCAN+rVV10 was typically 25 to 40% narrower than HSE06's, which may itself be too narrow."]}, "run_times": {"this_property": ["HSE06 single point with band energies (62 atoms, 12 k-points, bands at 7 k-points): 44 s on 32 vCPUs (Intel Xeon).", "r²SCAN+rVV10 single point with independent-particle optics (62 atoms, 32 k-points, 16-point k-mesh for the optics, 283 bands, k·p interpolation between the k-points): 81 s on 16 vCPUs (Intel Xeon).", "r²SCAN+rVV10 single point with independent-particle optics (62 atoms, 32 k-points, 1 k-point for the optics, 83 empty bands): 26 s on 16 vCPUs (AMD EPYC).", "Together these used 52 vCPU-minutes."]}}